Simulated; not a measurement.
{"material": "W₂B on GaP(001)", "family": "metallic compounds on III–V and II–VI semiconductors", "design": {"semiconductor": "GaP", "face": "(001)", "contact": "W2B"}, "name": "W₂B on GaP(001)", "semiconductor": "GaP", "semiconductor_face": "(001)", "contact": "W2B", "contact_structure": "relaxed from COD 1511333", "contact_space_group": "I4/mcm", "spin": "none, so any magnetic order is left out", "terminating_element": null, "segregated_element": null, "method": "Periodic cells of alternating semiconductor and contact, each with two interfaces and its own orientation of the contact, which takes the strain. The learned potential PET-MAD chose each cell's endings and arrangement. Our DFT code then relaxed all but the semiconductor's middle in r²SCAN (PAW, 480 eV). A barrier joins r²SCAN's Fermi level to the bulk's HSE06 band edges through the electrostatic potential in that middle, with spin–orbit coupling in the valence edge. It and the interface energy are means of the cell's two interfaces. The interface energy is against the bulk semiconductor and the strained contact, whose strain energy is the learned potential's, at the chemical potentials given, and against the pure element for any added atoms. A relaxation has settled once its forces are under 0.12 eV/Å and the next step promises under 0.03 eV, or once they are under 0.35 eV/Å and two steps have gained under 0.03 eV.", "check_against_measurements": {"summary": "This method failed its comparison with measurements on such contacts. Against 47 published barriers of cleanly laid contacts on III–V crystals, nearly all pure metals and two on an antimony-covered face, it was 0.30 eV off (root mean square), and 0.19 eV too low on average. The difference between two contacts on one crystal was 0.22 eV off, which is worse than the 0.17 eV of predicting none, though the difference between two semiconductors under one metal did beat that. These compounds, the ordered alloys and interface energies are unchecked. So these values are this method's, and aren't known to be a real contact's.", "properties": {}}, "notes": ["with one cell, the barrier is that of the arrangement found, and another search could give a different one", "every interface is clean and at 0 K; the search lets the outer 3 to 4 Å of each crystal mix, which for a reactive metal can take up most or all of the contact, as that may be only 11 Å thick", "the search is short and can miss the lowest arrangement, and the barriers have no image lowering or band bending", "the k-mesh is shifted to leave out the zone's centre, so states at a band's very edge aren't sampled; a negative barrier means that the Fermi level lies in the band, and its size is rough", "VASP supplied the band edges' small steps from the k-mesh to the true extrema, and the spin–orbit shift"], "caution": "Some of these results are doubtful; see the notes after them.", "electron_barrier_eV": 0.77, "hole_barrier_eV": 1.46, "hse06_band_gap_eV": 2.23, "interface_energy_J_per_m2": 1.23, "values_are": "means over the cells", "cells_without_a_result": 0, "barrier_standard_error_eV": 0.14, "barrier_standard_error_is": "from the 0.14 eV by which such a contact's cells usually scatter", "chemical_potentials_against_the_elements_eV": {"Ga": -0.53, "P": -0.53, "W": -0.2, "B": -0.4}, "cells": [{"contact_face": "(001)", "contact_strains_percent": [-2.0, -2.0], "area_angstrom2": 59.4, "formula": "B20Ga32P36W48", "electron_barrier_eV": 0.77, "hole_barrier_eV": 1.46, "interface_energy_J_per_m2": 1.23, "k_mesh": [4, 4, 1], "largest_force_eV_per_angstrom": 0.072, "relaxation_settled": true, "thickest_mixed_layer_angstrom": 0.0, "contact_atoms": 68, "contact_atoms_over_3.6_angstrom_from_the_semiconductors": 44, "structure_from_the_learned_potential": {"lattice_angstrom": [[7.707, 0.0, 0.0], [0.0, 7.707, 0.0], [3.849, -3.845, 37.15]], "species": ["B", "B", "B", "B", "W", "W", "W", "W", "W", "W", "W", "W", "P", "P", "P", "P", "Ga", "Ga", "Ga", "Ga", "P", "P", "P", "P", "Ga", "Ga", "Ga", "Ga", "P", "P", "P", "P", "Ga", "Ga", "Ga", "Ga", "P", "P", "P", "P", "Ga", "Ga", "Ga", "Ga", "P", "P", "P", "P", "Ga", "Ga", "Ga", "Ga", "P", "P", "P", "P", "Ga", "Ga", "Ga", "Ga", "P", "P", "P", "P", "Ga", "Ga", "Ga", "Ga", "P", "P", "P", "P", "Ga", "Ga", "Ga", "Ga", "P", "P", "P", "P", "W", "W", "W", "W", "W", "W", "W", "W", "B", "B", "B", "B", "W", "W", "W", "W", "W", "W", "W", "W", "B", "B", "B", "B", "W", "W", "W", "W", "W", "W", "W", "W", "B", "B", "B", "B", "W", "W", "W", "W", "W", "W", "W", "W", "B", "B", "B", "B", "W", "W", "W", "W", "W", "W", "W", "W"], "cartesian_positions_angstrom": [[3.859, 5.775, -13.139], [0.006, 1.921, -13.139], [3.861, 1.922, -13.137], [0.007, 5.776, -13.137], [7.166, 7.702, -11.865], [3.313, 3.848, -11.865], [4.405, 7.703, -11.865], [0.551, 3.849, -11.865], [1.933, 1.362, -11.867], [5.787, 5.216, -11.867], [1.934, 6.335, -11.86], [5.788, 2.481, -11.86], [3.851, 1.923, -10.285], [-0.003, 5.777, -10.285], [3.859, 5.771, -10.285], [0.005, 1.917, -10.285], [5.782, 5.763, -8.817], [1.929, 1.909, -8.817], [5.781, 1.94, -8.824], [1.928, 5.794, -8.824], [1.928, 3.852, -7.508], [5.78, -0.001, -7.508], [1.928, -0.004, -7.468], [5.78, 3.85, -7.468], [3.849, 3.855, -6.117], [3.86, 0.001, -6.117], [0.006, 3.855, -6.117], [-0.005, 0.001, -6.118], [3.854, 5.781, -4.769], [3.854, 1.927, -4.769], [0.0, 5.781, -4.769], [0.0, 1.927, -4.769], [5.781, 1.927, -3.406], [5.781, 5.781, -3.406], [1.927, 1.927, -3.406], [1.927, 5.781, -3.406], [5.781, 3.854, -2.044], [5.781, 0.0, -2.044], [1.927, 3.854, -2.044], [1.927, 0.0, -2.044], [0.0, 0.0, -0.681], [0.0, 3.854, -0.681], [3.854, 0.0, -0.681], [3.854, 3.854, -0.681], [0.0, 1.927, 0.681], [0.0, 5.781, 0.681], [3.854, 1.927, 0.681], [3.854, 5.781, 0.681], [1.927, 5.781, 2.044], [1.927, 1.927, 2.044], [5.781, 5.781, 2.044], [5.781, 1.927, 2.044], [1.927, 0.0, 3.406], [1.927, 3.854, 3.406], [5.781, 0.0, 3.406], [5.781, 3.854, 3.406], [3.854, 3.854, 4.769], [3.854, 0.0, 4.769], [7.708, 3.854, 4.769], [7.708, 0.0, 4.769], [3.853, 5.78, 6.141], [3.853, 1.926, 6.141], [7.707, 5.78, 6.14], [7.706, 1.926, 6.141], [5.78, 5.787, 7.49], [5.78, 1.922, 7.49], [1.927, 1.934, 7.49], [1.926, 5.775, 7.49], [5.779, 3.854, 8.838], [1.925, 7.707, 8.838], [5.782, 7.706, 8.88], [1.929, 3.853, 8.88], [3.837, 7.707, 10.187], [7.691, 3.853, 10.187], [0.018, 7.706, 10.195], [3.872, 3.852, 10.196], [0.0, 1.926, 11.659], [3.854, 5.78, 11.659], [0.004, 5.774, 11.66], [3.858, 1.92, 11.66], [4.416, 3.854, 13.234], [7.148, 3.853, 13.237], [1.932, 2.469, 13.237], [1.931, 5.232, 13.237], [0.562, 7.708, 13.235], [5.786, 6.323, 13.237], [5.785, 1.379, 13.237], [3.294, 7.707, 13.237], [0.005, 5.778, 14.512], [3.858, 1.925, 14.512], [3.858, 5.778, 14.513], [0.004, 1.924, 14.513], [0.627, 3.853, 15.634], [4.481, 7.706, 15.634], [3.234, 3.854, 15.636], [7.088, 7.708, 15.636], [5.784, 2.549, 15.638], [1.931, 6.403, 15.638], [5.784, 5.158, 15.639], [1.93, 1.304, 15.639], [0.004, 5.78, 16.843], [3.857, 1.926, 16.843], [3.857, 5.78, 16.845], [0.004, 1.926, 16.845], [4.476, 3.854, 18.055], [0.622, 7.708, 18.055], [1.93, 5.162, 18.057], [5.783, 1.308, 18.057], [3.237, 7.709, 18.056], [7.091, 3.855, 18.056], [5.785, 6.4, 18.057], [1.931, 2.547, 18.057], [3.857, 5.781, 19.258], [0.003, 1.927, 19.258], [0.004, 5.781, 19.262], [3.857, 1.928, 19.262], [0.622, 3.855, 20.463], [4.476, 7.709, 20.463], [5.783, 5.163, 20.464], [1.929, 1.309, 20.464], [7.09, 7.71, 20.465], [3.236, 3.856, 20.465], [1.931, 6.402, 20.465], [5.784, 2.548, 20.465], [0.002, 5.782, 21.673], [3.856, 1.929, 21.673], [3.856, 5.782, 21.677], [0.003, 1.928, 21.677], [4.478, 3.857, 22.884], [0.624, 7.71, 22.884], [1.928, 5.162, 22.888], [5.782, 1.308, 22.888], [3.233, 7.712, 22.884], [7.086, 3.858, 22.884], [5.782, 6.407, 22.886], [1.929, 2.554, 22.886]]}, "structure_relaxed_in_r2scan": {"lattice_angstrom": [[7.707, 0.0, 0.0], [0.0, 7.707, 0.0], [3.852, -3.852, 37.237]], "species": ["B", "B", "B", "B", "W", "W", "W", "W", "W", "W", "W", "W", "P", "P", "P", "P", "Ga", "Ga", "Ga", "Ga", "P", "P", "P", "P", "Ga", "Ga", "Ga", "Ga", "P", "P", "P", "P", "Ga", "Ga", "Ga", "Ga", "P", "P", "P", "P", "Ga", "Ga", "Ga", "Ga", "P", "P", "P", "P", "Ga", "Ga", "Ga", "Ga", "P", "P", "P", "P", "Ga", "Ga", "Ga", "Ga", "P", "P", "P", "P", "Ga", "Ga", "Ga", "Ga", "P", "P", "P", "P", "Ga", "Ga", "Ga", "Ga", "P", "P", "P", "P", "W", "W", "W", "W", "W", "W", "W", "W", "B", "B", "B", "B", "W", "W", "W", "W", "W", "W", "W", "W", "B", "B", "B", "B", "W", "W", "W", "W", "W", "W", "W", "W", "B", "B", "B", "B", "W", "W", "W", "W", "W", "W", "W", "W", "B", "B", "B", "B", "W", "W", "W", "W", "W", "W", "W", "W"], "cartesian_positions_angstrom": [[3.853, 5.78, -13.129], [-0.001, 1.926, -13.129], [3.853, 1.926, -13.124], [-0.001, 5.78, -13.124], [7.149, 7.707, -11.89], [3.296, 3.853, -11.89], [4.41, 7.706, -11.89], [0.556, 3.853, -11.89], [1.926, 1.349, -11.894], [5.779, 5.203, -11.894], [1.926, 6.356, -11.892], [5.78, 2.502, -11.892], [3.851, 1.926, -10.323], [-0.002, 5.78, -10.323], [3.854, 5.78, -10.322], [-0.0, 1.926, -10.322], [5.78, 5.764, -8.849], [1.926, 1.91, -8.849], [5.779, 1.947, -8.851], [1.925, 5.8, -8.851], [1.926, 3.856, -7.523], [5.78, 0.002, -7.523], [1.926, 0.001, -7.482], [5.78, 3.855, -7.482], [3.845, 3.854, -6.138], [3.861, 0.0, -6.138], [0.007, 3.854, -6.138], [-0.009, 0.0, -6.138], [3.854, 5.781, -4.769], [3.854, 1.927, -4.769], [0.0, 5.781, -4.769], [0.0, 1.927, -4.769], [5.781, 1.927, -3.406], [5.781, 5.781, -3.406], [1.927, 1.927, -3.406], [1.927, 5.781, -3.406], [5.781, 3.854, -2.044], [5.781, 0.0, -2.044], [1.927, 3.854, -2.044], [1.927, 0.0, -2.044], [0.0, 0.0, -0.681], [0.0, 3.854, -0.681], [3.854, 0.0, -0.681], [3.854, 3.854, -0.681], [0.0, 1.927, 0.681], [0.0, 5.781, 0.681], [3.854, 1.927, 0.681], [3.854, 5.781, 0.681], [1.927, 5.781, 2.044], [1.927, 1.927, 2.044], [5.781, 5.781, 2.044], [5.781, 1.927, 2.044], [1.927, 0.0, 3.406], [1.927, 3.854, 3.406], [5.781, 0.0, 3.406], [5.781, 3.854, 3.406], [3.854, 3.854, 4.769], [3.854, 0.0, 4.769], [7.708, 3.854, 4.769], [7.708, 0.0, 4.769], [3.853, 5.781, 6.13], [3.853, 1.927, 6.13], [7.706, 5.781, 6.13], [7.706, 1.927, 6.13], [5.779, 5.789, 7.496], [5.779, 1.919, 7.496], [1.926, 1.935, 7.496], [1.926, 5.773, 7.496], [5.778, 3.854, 8.836], [1.924, 7.708, 8.836], [5.778, 7.708, 8.878], [1.924, 3.854, 8.878], [3.833, 7.708, 10.201], [7.687, 3.854, 10.201], [0.016, 7.708, 10.201], [3.869, 3.854, 10.201], [-0.003, 1.928, 11.669], [3.851, 5.782, 11.669], [-0.002, 5.781, 11.668], [3.851, 1.927, 11.668], [4.427, 3.854, 13.238], [7.128, 3.855, 13.238], [1.924, 2.484, 13.235], [1.924, 5.224, 13.235], [0.573, 7.708, 13.238], [5.778, 6.338, 13.235], [5.778, 1.37, 13.235], [3.274, 7.708, 13.238], [-0.003, 5.781, 14.473], [3.851, 1.928, 14.473], [3.851, 5.781, 14.469], [-0.003, 1.928, 14.469], [0.615, 3.853, 15.635], [4.469, 7.707, 15.635], [3.234, 3.856, 15.635], [7.087, 7.71, 15.635], [5.779, 2.545, 15.635], [1.926, 6.399, 15.635], [5.776, 5.164, 15.636], [1.923, 1.31, 15.636], [-0.003, 5.781, 16.86], [3.851, 1.928, 16.86], [3.851, 5.782, 16.87], [-0.003, 1.928, 16.87], [4.481, 3.852, 18.079], [0.627, 7.706, 18.079], [1.922, 5.15, 18.079], [5.775, 1.297, 18.079], [3.221, 7.711, 18.079], [7.075, 3.857, 18.079], [5.78, 6.413, 18.079], [1.927, 2.559, 18.079], [3.851, 5.782, 19.283], [-0.003, 1.928, 19.283], [-0.003, 5.782, 19.296], [3.851, 1.928, 19.296], [0.628, 3.852, 20.502], [4.482, 7.706, 20.502], [5.775, 5.152, 20.501], [1.922, 1.298, 20.501], [7.074, 7.711, 20.503], [3.22, 3.858, 20.503], [1.927, 6.412, 20.501], [5.78, 2.558, 20.501], [-0.003, 5.782, 21.711], [3.851, 1.928, 21.711], [3.851, 5.782, 21.721], [-0.003, 1.928, 21.721], [4.469, 3.854, 22.946], [0.615, 7.708, 22.946], [1.923, 5.164, 22.947], [5.777, 1.311, 22.947], [3.233, 7.71, 22.946], [7.087, 3.857, 22.946], [5.779, 6.4, 22.946], [1.925, 2.546, 22.946]]}}], "notes_on_the_results": {"notes": ["in cell 1 the two interfaces together are rich in the semiconductor's anions, as the search could choose among a face's endings and add atoms; a real contact with fewer to draw on could have another barrier", "the chemical potentials given are in the middle of the range that the two crystals allow; the search could add or remove atoms at those, as if from a reservoir, and the interface energy includes what that gained; had the two crystals been their only source, with pure elements left over, the same cells would give about 1.7 J/m², or less if those elements reacted in turn"]}, "run_times": ["structure search with the learned potential PET-MAD, 6 runs (136 to 220 atoms): 576 to 1,324 s each on 16 vCPUs (AMD EPYC, Intel Xeon).", "r²SCAN relaxation in our DFT code (136 atoms): 94 s on 16 vCPUs (AMD EPYC).", "r²SCAN single point in our DFT code (136 atoms): 391 s on 16 vCPUs (AMD EPYC)."]}